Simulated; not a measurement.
{"formula": "Y4GeS3", "space_group": "I4/mmm", "property": "band gap", "method": {"name": "HSE06, without phonons or spin–orbit coupling", "program": "dft", "known_error": "In our tests HSE06 closed several narrow gaps, of up to 0.3 eV, and an optical one of 0.75 eV. A zero can also be false where the real crystal has a lower symmetry."}, "notes": ["The calculation keeps the crystal's symmetry, so it could miss a gap that needs orbitals or charges to order, or atoms to pair."], "caution": "The crystal's structure or ground state is in some doubt; see the notes after the results.", "values": {"band_gap_eV": 0.0}, "structure": {"cell": {"a": 5.625, "c": 11.271}, "sites": [["Y", "4c", 0, 0.5, 0], ["Y", "4e", 0, 0, 0.2488], ["Ge", "2a", 0, 0, 0], ["S", "2b", 0, 0, 0.5], ["S", "4d", 0, 0.5, 0.25]], "relaxed_in": "r²SCAN", "starting_structure": "a calculated one from the Alexandria database"}, "ground_state": {"method": "r²SCAN", "program": "dft", "energy_above_hull_meV_per_atom": 0, "band_gap_eV": 0.0, "magnetic_order": "none"}, "notes_on_the_results": {"notes": ["The remaining notes are on the crystal's structure and ground state.", "Learned potentials relaxed some other structures of this formula and put them higher, and DFT didn't calculate them, so one may still be lower."]}, "run_times": {"this_property": ["HSE06 single point with band energies (8 atoms, 75 k-points, bands at 8 k-points): 15 s on 16 vCPUs (AMD EPYC)."]}}